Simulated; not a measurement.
{"formula": "KHg(OCN)3", "space_group": "Pnma", "property": "band gap", "method": {"name": "HSE06, without phonons or spin–orbit coupling, but for the values that name the coupling", "program": "dft", "known_error": "In our tests on crystals other than halides to which it gave 4 to 6 eV, HSE06 missed 14 measured band gaps by 0.4 eV on average, nearly always too narrow, and 28 edges of absorption by as much, either way."}, "notes": ["HSE06's band edges were sought on its k-mesh, at points where the ground state's bands lie at or near their edges, and where its own levels pointed to a narrower gap. So a place that symmetry doesn't fix is usually taken from those bands, and is only rough.", "The change that spin–orbit coupling makes to the gap is from HSE06 made self-consistent with it.", "Coordinates of k are in the reciprocal axes of the conventional cell."], "values": {"band_gap_eV": 4.77, "gap_type": "indirect", "valence_top_at": "near k = (0.5, 0.26, 0.25)", "conduction_bottom_at": "Γ", "least_direct_gap_eV": 4.88, "least_direct_gap_at": "Γ", "band_gap_with_spin_orbit_eV": 4.75, "least_direct_gap_with_spin_orbit_eV": 4.86}, "structure": {"cell": {"a": 10.394, "b": 3.963, "c": 17.456}, "sites": [["K", "4c", 0.09, 0.25, 0.1616], ["Hg", "4c", 0.1494, 0.25, 0.5364], ["C", "4c", 0.1269, 0.25, 0.371], ["C", "4c", 0.1204, 0.25, 0.9664], ["C", "4c", 0.1192, 0.25, 0.7013], ["O", "4c", 0.029, 0.25, 0.9245], ["O", "4c", 0.0406, 0.25, 0.7505], ["O", "4c", 0.1876, 0.25, 0.3136], ["N", "4c", 0.06, 0.25, 0.4275], ["N", "4c", 0.2028, 0.25, 0.6536], ["N", "4c", 0.2104, 0.25, 0.009]], "relaxed_in": "r²SCAN", "starting_structure": "a measured one from the Crystallography Open Database"}, "ground_state": {"method": "r²SCAN", "program": "dft", "energy_above_hull_meV_per_atom": 191, "band_gap_eV": 3.75, "band_gap_with_spin_orbit_eV": 3.72, "magnetic_order": "none"}, "run_times": {"this_property": ["HSE06 single point with band energies, 2 runs (44 atoms, 10 k-points): 18 s (bands at 1 k-point) and 27 s (bands at 8 k-points) on 32 vCPUs (AMD EPYC).", "HSE06+SOC single point with band energies (44 atoms, 10 k-points, bands at 1 k-point): 2.0 min on 32 vCPUs (AMD EPYC).", "Together these used 87 vCPU-minutes."]}}